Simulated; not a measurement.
{"formula": "CeAgPb", "space_group": "P6_3mc", "property": "magnetic moments under pressure", "method": {"name": "r²SCAN, from cells of slightly less and more volume with the shape and atoms relaxed, at 0 K", "program": "dft", "known_error": "In our tests of r²SCAN on three strongly magnetic metals, the net moment's fall with pressure was within 12% of the measured one in two of them, but three times too small in YFe₂, and in 29 crystals whose d ln m/d ln V was 1 or more, another meta-GGA found no magnetic order in half, and typically differed by a factor of two in the rest."}, "notes": ["The values leave out spin–orbit coupling.", "The remaining notes are on the crystal's structure and ground state.", "r²SCAN leaves the 4f electron of trivalent Ce at the Fermi level, which can make an insulator a metal. A partly filled 4f shell has several states in r²SCAN, and a calculation can end in one that is up to 0.1 eV per atom above the lowest.", "r²SCAN can give a metal moments that are too large, or that the real one lacks, and can choose the wrong order."], "caution": "Some of these results are doubtful; see the notes after them.", "structure": {"cell": {"a": 4.884, "c": 7.781}, "sites": [["Ce", "2a", 0, 0, 0], ["Ag", "2b", "1/3", "2/3", 0.1944], ["Pb", "2b", "1/3", "2/3", 0.7821]], "relaxed_in": "r²SCAN", "starting_structure": "a calculated one from the Materials Project"}, "values": {"log_moment_slope_with_log_volume": -0.05, "hydrostatic_bulk_modulus_GPa": 60.2}, "ground_state": {"method": "r²SCAN", "program": "dft", "energy_above_hull_meV_per_atom": 0, "magnetic_order": "antiferromagnetic", "kind_of_order_is_decided_in_this_method": false}, "notes_on_the_results": {"notes": ["With 2% less and more volume (steps of 0.02 in ln V), and the shape and atoms relaxed, in the same magnetic order, the pressure changes by +1.26 and −1.15 GPa, which is a bulk modulus of 60.2 GPa. Each 1% of volume changes a by 0.24% and c by 0.53%.", "The integral of the spin density's size, which is 0.43 μB per atom, changes by +0.11% when squeezed and by −0.09% when stretched, so d ln m/d ln V is −0.05.", "Its elastic constants didn't settle whether the structure is mechanically stable, and these results are for it with its symmetry kept.", "The remaining notes are on the crystal's structure and ground state.", "The magnetic order is undecided, since the states that were compared may fill their orbitals differently."]}, "run_times": {"this_property": ["r²SCAN relaxation in a fixed cell, 7 runs (12 atoms, 280 k-points, spin-polarised): from 3.2 min (1 step) to 7.0 min (3 steps) on 16 vCPUs (AMD EPYC), summing to 34 min."]}}